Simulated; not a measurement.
{"material": "Au on ZnTe(001)", "family": "semiconductors under one contact", "design": {"semiconductor": "ZnTe", "face": "(001)", "contact": "Au"}, "name": "Au on ZnTe(001)", "semiconductor": "ZnTe", "semiconductor_face": "(001)", "contact": "Au", "contact_structure": "fcc", "contact_space_group": "Fm-3m", "spin": "none, so any magnetic order is left out", "terminating_element": null, "segregated_element": null, "method": "Periodic cells of alternating semiconductor and contact, each with two interfaces and its own orientation of the contact, which takes the strain. The learned potential PET-MAD chose each cell's endings and arrangement. Our DFT code then relaxed all but the semiconductor's middle in r²SCAN (PAW, 480 eV). A barrier joins r²SCAN's Fermi level to the bulk's HSE06 band edges through the electrostatic potential in that middle, with spin–orbit coupling in the valence edge. It and the interface energy are means of the cell's two interfaces. The interface energy is against the bulk semiconductor and the strained contact, whose strain energy is the learned potential's, at the chemical potentials given, which are in the middle of any range that is left free, and against the pure element for any added atoms. That with no reservoir has each cell at the potentials that favour it least, of those that the two crystals allow. A relaxation has settled once its forces are under 0.12 eV/Å and the next step promises under 0.03 eV, or once they are under 0.35 eV/Å and two steps have gained under 0.03 eV.", "check_against_measurements": {"summary": "The calculated electron barriers were compared with 84 published values, for cleanly laid metals and a few silicides on 16 semiconductors, and their difference between two semiconductors under one contact was 0.42 eV off (root mean square), or 0.38 eV without two partly finished cases. Diamond, SiC, GaN and ZnO were then set aside, as their barriers had been 0.6 to 1.2 eV off in separate checks of changing the contact, and on the other eleven it was 0.30 eV off, against 0.58 eV for predicting none, with barriers that were 0.16 eV too low on average, and nearly 0.4 eV on ZnS, ZnTe and CdTe. The difference between two contacts on one III–V crystal was worse than predicting none, and so was that between two nitrides or other such compounds on Si or Ge. On Ge, counting a later comparison, six of the seven contacts that were calculated under 0.35 eV measure 0.49 to 0.60. The ordered alloys, InAs, GaSb, AlSb, AlP, BP, BAs, BeTe, CdSe, the polar faces of CdS, compound contacts on any of these but Si and Ge, hole barriers, interface energies and the effect of changing the face are unchecked.", "properties": {"electron barrier": {"bar": "missed, with an error in a change of 0.42 eV, against a bar of 0.40 and 1.50 for predicting no change, once two partly finished cases are counted", "least_change_taken_as_resolved": "0.45 eV"}}, "failed": {"a barrier's change between two contacts on one III–V crystal": "an error in a change of 0.22 eV, against a bar of 0.40 and 0.17 for predicting no change", "a barrier's change between two nitrides or other such compounds on Si or Ge": "an error in a change of 0.36 eV, against a bar of 0.40 and 0.26 for predicting no change"}}, "notes": ["every interface is clean and at 0 K; the search lets the outer 3 to 4 Å of each crystal mix, which for a reactive metal can take up most or all of the contact, as that may be only 11 Å thick", "the search is short and can miss the lowest arrangement, and the barriers have no image lowering or band bending", "the k-mesh is shifted to leave out the zone's centre, so states at a band's very edge aren't sampled; a negative barrier means that the Fermi level lies in the band, and its size is rough", "VASP supplied the band edges' small steps from the k-mesh to the true extrema, and the spin–orbit shift"], "caution": "Some of these results are doubtful; see the notes after them.", "electron_barrier_eV": 1.22, "hole_barrier_eV": 0.74, "hse06_band_gap_eV": 1.96, "interface_energy_J_per_m2": 0.67, "interface_energy_with_no_reservoir_J_per_m2": 0.81, "values_are": "means over the cells", "cells_without_a_result": 0, "barrier_standard_error_eV": 0.07, "barrier_standard_error_is": "from the 0.14 eV by which such a contact's cells usually scatter", "chemical_potentials_against_the_elements_eV": {"Zn": -0.57, "Te": -0.57, "Au": 0.0}, "cells": [{"contact_face": "(110)", "contact_strains_percent": [4.8, -1.1], "area_angstrom2": 74.8, "formula": "Au52Te32Zn32", "electron_barrier_eV": 1.15, "hole_barrier_eV": 0.8, "interface_energy_J_per_m2": 0.66, "k_mesh": [4, 4, 1], "largest_force_eV_per_angstrom": 0.063, "relaxation_settled": true, "thickest_mixed_layer_angstrom": 0.0, "contact_atoms": 52, "contact_atoms_over_3.6_angstrom_from_the_semiconductors": 32, "structure_from_the_learned_potential": {"lattice_angstrom": [[8.647, 0.0, 0.0], [0.0, 8.647, 0.0], [-2.149, 2.85, 37.301]], "species": ["Au", "Au", "Au", "Au", "Au", "Au", "Au", "Au", "Au", "Au", "Au", "Au", "Au", "Au", "Au", "Au", "Au", "Au", "Zn", "Zn", "Zn", "Zn", "Te", "Te", "Te", "Te", "Zn", "Zn", "Zn", "Zn", "Te", "Te", "Te", "Te", "Zn", "Zn", "Zn", "Zn", "Te", "Te", "Te", "Te", "Zn", "Zn", "Zn", "Zn", "Te", "Te", "Te", "Te", "Zn", "Zn", "Zn", "Zn", "Te", "Te", "Te", "Te", "Zn", "Zn", "Zn", "Zn", "Te", "Te", "Te", "Te", "Zn", "Zn", "Zn", "Zn", "Te", "Te", "Te", "Te", "Zn", "Zn", "Zn", "Zn", "Te", "Te", "Te", "Te", "Au", "Au", "Au", "Au", "Au", "Au", "Au", "Au", "Au", "Au", "Au", "Au", "Au", "Au", "Au", "Au", "Au", "Au", "Au", "Au", "Au", "Au", "Au", "Au", "Au", "Au", "Au", "Au", "Au", "Au", "Au", "Au", "Au", "Au"], "cartesian_positions_angstrom": [[8.631, 5.758, -15.727], [4.308, 5.758, -15.727], [4.309, 2.902, -15.715], [8.632, 2.902, -15.715], [8.632, 8.65, -15.65], [4.308, 8.65, -15.65], [6.475, 7.208, -14.176], [2.151, 7.208, -14.176], [6.474, 1.438, -14.158], [2.15, 1.438, -14.158], [2.154, 4.324, -14.176], [6.478, 4.324, -14.177], [4.317, 2.871, -12.84], [8.64, 2.871, -12.84], [8.644, 5.774, -12.848], [4.32, 5.774, -12.848], [8.638, 8.644, -12.759], [4.314, 8.644, -12.759], [6.482, 6.539, -11.576], [2.158, 6.54, -11.577], [6.479, 2.114, -11.565], [2.155, 2.113, -11.566], [6.492, 4.327, -9.973], [2.168, 4.328, -9.982], [2.164, 8.646, -9.936], [6.488, 8.646, -9.936], [4.326, 4.326, -8.426], [0.008, 4.326, -8.425], [4.326, 8.649, -8.382], [0.002, 0.002, -8.382], [4.324, 6.479, -6.878], [4.325, 2.171, -6.878], [0.0, 6.479, -6.878], [0.0, 2.171, -6.878], [6.486, 2.162, -5.35], [6.486, 6.486, -5.35], [2.162, 2.162, -5.35], [2.162, 6.486, -5.35], [6.486, 4.324, -3.822], [6.486, 8.647, -3.822], [2.162, 4.324, -3.822], [2.162, 8.647, -3.822], [0.0, 0.0, -2.293], [0.0, 4.324, -2.293], [4.324, 0.0, -2.293], [4.324, 4.324, -2.293], [0.0, 2.162, -0.764], [0.0, 6.486, -0.764], [4.324, 2.162, -0.764], [4.324, 6.486, -0.764], [2.162, 6.486, 0.764], [2.162, 2.162, 0.764], [6.486, 6.486, 0.764], [6.486, 2.162, 0.764], [2.162, 8.647, 2.293], [2.162, 4.324, 2.293], [6.486, 8.647, 2.293], [6.486, 4.324, 2.293], [4.324, 4.324, 3.822], [4.324, 0.0, 3.822], [8.647, 4.324, 3.822], [8.647, 0.0, 3.822], [4.324, 6.486, 5.35], [4.324, 2.162, 5.35], [8.647, 6.486, 5.35], [8.647, 2.162, 5.35], [6.485, 2.147, 6.87], [6.485, 6.497, 6.87], [2.162, 2.148, 6.87], [2.162, 6.498, 6.87], [2.156, 4.322, 8.378], [6.479, 4.322, 8.378], [2.161, 8.646, 8.437], [6.485, 8.645, 8.437], [8.639, 4.321, 9.881], [4.316, 4.321, 9.881], [4.323, 8.649, 9.978], [8.647, 8.65, 9.978], [8.646, 2.204, 11.458], [4.322, 2.204, 11.458], [4.322, 6.439, 11.455], [8.646, 6.439, 11.455], [2.161, 2.676, 13.086], [6.485, 2.675, 13.086], [6.486, 5.93, 13.067], [2.162, 5.926, 13.068], [8.646, 4.299, 14.403], [4.321, 4.299, 14.403], [4.321, 1.402, 14.525], [4.322, 7.202, 14.5], [8.646, 7.202, 14.5], [8.645, 1.402, 14.525], [6.483, 8.622, 15.714], [2.16, 8.621, 15.714], [6.481, 2.876, 15.902], [2.157, 2.875, 15.902], [6.482, 5.712, 15.873], [2.159, 5.712, 15.874], [8.642, 7.196, 17.298], [4.318, 7.196, 17.298], [8.641, 1.406, 17.336], [4.318, 1.406, 17.336], [8.641, 4.297, 17.352], [4.317, 4.297, 17.352], [6.479, 8.626, 18.704], [2.155, 8.626, 18.705], [6.479, 2.857, 18.773], [2.155, 2.857, 18.773], [6.479, 5.738, 18.73], [2.155, 5.738, 18.731], [4.318, 1.417, 20.212], [8.642, 1.417, 20.212], [4.318, 4.294, 20.241], [8.642, 4.294, 20.242], [4.318, 7.181, 20.158], [8.642, 7.181, 20.158]]}, "structure_relaxed_in_r2scan": {"lattice_angstrom": [[8.647, 0.0, 0.0], [0.0, 8.647, 0.0], [-2.152, 2.862, 37.204]], "species": ["Au", "Au", "Au", "Au", "Au", "Au", "Au", "Au", "Au", "Au", "Au", "Au", "Au", "Au", "Au", "Au", "Au", "Au", "Zn", "Zn", "Zn", "Zn", "Te", "Te", "Te", "Te", "Zn", "Zn", "Zn", "Zn", "Te", "Te", "Te", "Te", "Zn", "Zn", "Zn", "Zn", "Te", "Te", "Te", "Te", "Zn", "Zn", "Zn", "Zn", "Te", "Te", "Te", "Te", "Zn", "Zn", "Zn", "Zn", "Te", "Te", "Te", "Te", "Zn", "Zn", "Zn", "Zn", "Te", "Te", "Te", "Te", "Zn", "Zn", "Zn", "Zn", "Te", "Te", "Te", "Te", "Zn", "Zn", "Zn", "Zn", "Te", "Te", "Te", "Te", "Au", "Au", "Au", "Au", "Au", "Au", "Au", "Au", "Au", "Au", "Au", "Au", "Au", "Au", "Au", "Au", "Au", "Au", "Au", "Au", "Au", "Au", "Au", "Au", "Au", "Au", "Au", "Au", "Au", "Au", "Au", "Au", "Au", "Au"], "cartesian_positions_angstrom": [[8.633, 5.748, -15.727], [4.309, 5.748, -15.727], [4.31, 2.9, -15.708], [8.634, 2.901, -15.708], [8.634, 8.644, -15.659], [4.31, 8.644, -15.659], [6.477, 7.211, -14.188], [2.153, 7.209, -14.187], [6.477, 1.428, -14.138], [2.153, 1.427, -14.138], [2.154, 4.319, -14.158], [6.478, 4.32, -14.157], [4.318, 2.859, -12.849], [8.642, 2.859, -12.849], [8.642, 5.787, -12.87], [4.319, 5.787, -12.869], [8.64, 8.636, -12.772], [4.316, 8.636, -12.773], [6.481, 6.523, -11.591], [2.157, 6.526, -11.592], [6.48, 2.135, -11.565], [2.156, 2.136, -11.566], [6.486, 4.331, -9.975], [2.162, 4.333, -9.979], [2.162, 8.649, -9.954], [6.485, 8.647, -9.954], [4.323, 4.325, -8.433], [0.002, 4.325, -8.433], [4.324, 8.649, -8.394], [-0.0, 0.002, -8.394], [4.324, 6.48, -6.884], [4.324, 2.17, -6.884], [-0.0, 6.48, -6.884], [-0.0, 2.17, -6.884], [6.486, 2.162, -5.35], [6.486, 6.486, -5.35], [2.162, 2.162, -5.35], [2.162, 6.486, -5.35], [6.486, 4.324, -3.822], [6.486, 8.647, -3.822], [2.162, 4.324, -3.822], [2.162, 8.647, -3.822], [0.0, 0.0, -2.293], [0.0, 4.324, -2.293], [4.324, 0.0, -2.293], [4.324, 4.324, -2.293], [0.0, 2.162, -0.764], [0.0, 6.486, -0.764], [4.324, 2.162, -0.764], [4.324, 6.486, -0.764], [2.162, 6.486, 0.764], [2.162, 2.162, 0.764], [6.486, 6.486, 0.764], [6.486, 2.162, 0.764], [2.162, 8.647, 2.293], [2.162, 4.324, 2.293], [6.486, 8.647, 2.293], [6.486, 4.324, 2.293], [4.324, 4.324, 3.822], [4.324, 0.0, 3.822], [8.647, 4.324, 3.822], [8.647, 0.0, 3.822], [4.324, 6.486, 5.35], [4.324, 2.162, 5.35], [8.647, 6.486, 5.35], [8.647, 2.162, 5.35], [6.486, 2.151, 6.892], [6.486, 6.493, 6.89], [2.162, 2.151, 6.892], [2.162, 6.493, 6.89], [2.159, 4.324, 8.414], [6.483, 4.324, 8.414], [2.162, 8.644, 8.453], [6.485, 8.644, 8.453], [8.644, 4.319, 9.943], [4.32, 4.319, 9.943], [4.323, 8.648, 10.004], [8.647, 8.648, 10.005], [8.647, 2.181, 11.494], [4.323, 2.181, 11.494], [4.323, 6.461, 11.505], [8.647, 6.461, 11.505], [2.16, 2.714, 13.091], [6.484, 2.713, 13.091], [6.485, 5.875, 13.073], [2.161, 5.872, 13.073], [8.645, 4.294, 14.438], [4.321, 4.294, 14.438], [4.321, 1.403, 14.504], [4.321, 7.193, 14.48], [8.645, 7.194, 14.48], [8.645, 1.403, 14.504], [6.483, 8.62, 15.676], [2.159, 8.62, 15.675], [6.481, 2.876, 15.898], [2.158, 2.875, 15.898], [6.482, 5.708, 15.882], [2.158, 5.708, 15.883], [8.643, 7.191, 17.254], [4.319, 7.19, 17.254], [8.642, 1.413, 17.296], [4.319, 1.413, 17.296], [8.643, 4.292, 17.33], [4.319, 4.292, 17.33], [6.48, 8.622, 18.631], [2.156, 8.622, 18.631], [6.48, 2.857, 18.728], [2.156, 2.857, 18.728], [6.48, 5.741, 18.692], [2.156, 5.741, 18.693], [4.318, 1.41, 20.134], [8.642, 1.41, 20.134], [4.319, 4.304, 20.184], [8.642, 4.304, 20.184], [4.318, 7.191, 20.088], [8.642, 7.191, 20.088]]}}, {"contact_face": "(100)", "contact_strains_percent": [4.8, 4.8], "area_angstrom2": 37.4, "formula": "Au24Te16Zn14", "electron_barrier_eV": 1.34, "hole_barrier_eV": 0.62, "interface_energy_J_per_m2": 0.6, "k_mesh": [4, 4, 1], "largest_force_eV_per_angstrom": 0.019, "relaxation_settled": true, "thickest_mixed_layer_angstrom": 0.0, "contact_atoms": 24, "contact_atoms_over_3.6_angstrom_from_the_semiconductors": 16, "structure_from_the_learned_potential": {"lattice_angstrom": [[4.324, 4.324, 0.0], [-4.324, 4.324, 0.0], [-2.174, -2.16, 35.823]], "species": ["Au", "Au", "Au", "Au", "Au", "Au", "Te", "Te", "Zn", "Zn", "Te", "Te", "Zn", "Zn", "Te", "Te", "Zn", "Zn", "Te", "Te", "Zn", "Zn", "Te", "Te", "Zn", "Zn", "Te", "Te", "Zn", "Zn", "Te", "Te", "Zn", "Zn", "Te", "Te", "Au", "Au", "Au", "Au", "Au", "Au", "Au", "Au", "Au", "Au", "Au", "Au", "Au", "Au", "Au", "Au", "Au", "Au"], "cartesian_positions_angstrom": [[0.009, 6.482, -13.356], [0.009, 2.159, -13.356], [-2.152, 4.322, -13.288], [2.172, 4.322, -13.288], [-2.154, 6.483, -11.527], [-2.154, 2.16, -11.527], [-2.16, 4.322, -9.917], [2.163, 4.322, -9.917], [-4.323, 4.327, -8.404], [0.001, 4.327, -8.404], [0.0, 2.164, -6.885], [0.0, 6.488, -6.885], [2.162, 6.486, -5.35], [2.162, 2.162, -5.35], [-2.162, 4.324, -3.822], [2.162, 4.324, -3.822], [4.324, 4.324, -2.293], [0.0, 4.324, -2.293], [0.0, 2.162, -0.764], [0.0, 6.486, -0.764], [2.162, 6.486, 0.764], [2.162, 2.162, 0.764], [-2.162, 4.324, 2.293], [2.162, 4.324, 2.293], [4.324, 4.324, 3.822], [0.0, 4.324, 3.822], [0.0, 2.162, 5.35], [0.0, 6.486, 5.35], [2.162, 6.484, 6.879], [2.162, 2.16, 6.879], [-2.167, 4.322, 8.412], [2.161, 4.322, 8.411], [4.319, 4.325, 9.936], [-0.005, 4.325, 9.934], [-0.003, 2.163, 11.44], [-0.003, 6.485, 11.44], [2.157, 6.479, 13.055], [2.157, 2.156, 13.055], [-0.006, 6.487, 14.816], [-0.007, 2.162, 14.816], [2.153, 4.321, 14.882], [-2.17, 4.32, 14.882], [2.156, 2.161, 16.733], [-0.008, 4.323, 16.778], [-0.008, -0.0, 16.778], [-2.168, 2.161, 16.733], [-2.168, 4.324, 18.676], [-0.005, 2.162, 18.675], [-0.005, 6.486, 18.675], [2.155, 4.324, 18.676], [-2.166, 2.162, 20.574], [-0.005, 0.001, 20.618], [-0.005, 4.325, 20.618], [2.158, 2.162, 20.573]]}, "structure_relaxed_in_r2scan": {"lattice_angstrom": [[4.324, 4.324, 0.0], [-4.324, 4.324, 0.0], [-2.17, -2.158, 35.803]], "species": ["Au", "Au", "Au", "Au", "Au", "Au", "Te", "Te", "Zn", "Zn", "Te", "Te", "Zn", "Zn", "Te", "Te", "Zn", "Zn", "Te", "Te", "Zn", "Zn", "Te", "Te", "Zn", "Zn", "Te", "Te", "Zn", "Zn", "Te", "Te", "Zn", "Zn", "Te", "Te", "Au", "Au", "Au", "Au", "Au", "Au", "Au", "Au", "Au", "Au", "Au", "Au", "Au", "Au", "Au", "Au", "Au", "Au"], "cartesian_positions_angstrom": [[0.002, 6.483, -13.343], [0.002, 2.159, -13.343], [-2.158, 4.322, -13.33], [2.166, 4.322, -13.33], [-2.16, 6.484, -11.539], [-2.16, 2.161, -11.539], [-2.163, 4.323, -9.91], [2.161, 4.323, -9.91], [-4.325, 4.324, -8.399], [-0.001, 4.324, -8.399], [0.0, 2.162, -6.875], [0.0, 6.486, -6.875], [2.162, 6.486, -5.35], [2.162, 2.162, -5.35], [-2.162, 4.324, -3.822], [2.162, 4.324, -3.822], [4.324, 4.324, -2.293], [0.0, 4.324, -2.293], [0.0, 2.162, -0.764], [0.0, 6.486, -0.764], [2.162, 6.486, 0.764], [2.162, 2.162, 0.764], [-2.162, 4.324, 2.293], [2.162, 4.324, 2.293], [4.324, 4.324, 3.822], [0.0, 4.324, 3.822], [0.0, 2.162, 5.35], [0.0, 6.486, 5.35], [2.162, 6.486, 6.874], [2.162, 2.162, 6.874], [-2.163, 4.324, 8.398], [2.16, 4.324, 8.398], [4.322, 4.325, 9.926], [-0.002, 4.326, 9.927], [-0.003, 2.163, 11.439], [-0.003, 6.487, 11.439], [2.158, 6.485, 13.07], [2.158, 2.162, 13.07], [-0.004, 6.486, 14.863], [-0.004, 2.162, 14.863], [2.156, 4.324, 14.876], [-2.168, 4.324, 14.876], [2.157, 2.162, 16.752], [-0.006, 4.324, 16.78], [-0.006, 0.001, 16.78], [-2.166, 2.162, 16.752], [-2.167, 4.324, 18.669], [-0.005, 2.163, 18.67], [-0.005, 6.487, 18.67], [2.156, 4.324, 18.669], [-2.166, 2.163, 20.558], [-0.005, 0.002, 20.586], [-0.005, 4.325, 20.586], [2.158, 2.163, 20.558]]}}, {"contact_face": "(100)", "contact_strains_percent": [-1.1, -1.1], "area_angstrom2": 74.8, "formula": "Au65Te28Zn31", "electron_barrier_eV": 1.2, "hole_barrier_eV": 0.75, "interface_energy_J_per_m2": 0.64, "k_mesh": [4, 4, 1], "largest_force_eV_per_angstrom": 0.047, "relaxation_settled": true, "thickest_mixed_layer_angstrom": 0.2, "contact_atoms": 65, "contact_atoms_over_3.6_angstrom_from_the_semiconductors": 47, "structure_from_the_learned_potential": {"lattice_angstrom": [[8.647, 0.0, 0.0], [0.0, 8.647, 0.0], [2.884, 1.438, 38.232]], "species": ["Au", "Au", "Au", "Au", "Au", "Au", "Au", "Au", "Au", "Au", "Au", "Au", "Au", "Au", "Au", "Au", "Au", "Au", "Zn", "Au", "Au", "Zn", "Zn", "Te", "Te", "Te", "Te", "Zn", "Zn", "Zn", "Zn", "Te", "Te", "Te", "Te", "Zn", "Zn", "Zn", "Zn", "Te", "Te", "Te", "Te", "Zn", "Zn", "Zn", "Zn", "Te", "Te", "Te", "Te", "Zn", "Zn", "Zn", "Zn", "Te", "Te", "Te", "Te", "Zn", "Zn", "Zn", "Zn", "Te", "Te", "Te", "Te", "Zn", "Zn", "Zn", "Zn", "Te", "Te", "Te", "Te", "Zn", "Zn", "Zn", "Zn", "Au", "Au", "Au", "Au", "Au", "Au", "Au", "Au", "Au", "Au", "Au", "Au", "Au", "Au", "Au", "Au", "Au", "Au", "Au", "Au", "Au", "Au", "Au", "Au", "Au", "Au", "Au", "Au", "Au", "Au", "Au", "Au", "Au", "Au", "Au", "Au", "Au", "Au", "Au", "Au", "Au", "Au", "Au", "Au", "Au"], "cartesian_positions_angstrom": [[4.307, 2.154, -15.758], [4.311, 7.928, -15.726], [4.308, 5.025, -15.719], [1.42, 2.156, -15.714], [7.198, 2.153, -15.719], [7.224, 7.922, -15.661], [7.216, 5.06, -15.647], [1.396, 7.934, -15.62], [1.397, 5.051, -15.61], [5.746, 0.726, -13.631], [5.715, 3.582, -13.629], [5.769, 6.414, -13.621], [2.871, 6.415, -13.615], [2.879, 0.761, -13.578], [2.896, 3.574, -13.561], [8.635, 3.644, -13.493], [8.642, 0.698, -13.462], [8.64, 6.495, -13.227], [1.482, 2.207, -11.776], [4.326, 7.764, -11.695], [7.182, 2.198, -11.616], [6.896, 6.506, -11.33], [1.738, 6.502, -11.326], [2.119, 4.262, -9.992], [2.101, 0.122, -9.958], [6.541, 4.305, -9.959], [6.546, 0.088, -9.929], [4.321, 4.315, -8.484], [4.313, 0.03, -8.415], [0.012, 4.299, -8.403], [0.012, 8.62, -8.294], [4.319, 6.482, -6.927], [4.324, 2.19, -6.887], [0.004, 6.445, -6.859], [0.0, 2.163, -6.852], [6.486, 2.162, -5.35], [6.486, 6.486, -5.35], [2.162, 2.162, -5.35], [2.162, 6.486, -5.35], [6.486, 4.324, -3.822], [6.486, 8.647, -3.822], [2.162, 4.324, -3.822], [2.162, 8.647, -3.822], [0.0, 0.0, -2.293], [0.0, 4.324, -2.293], [4.324, 0.0, -2.293], [4.324, 4.324, -2.293], [0.0, 2.162, -0.764], [0.0, 6.486, -0.764], [4.324, 2.162, -0.764], [4.324, 6.486, -0.764], [2.162, 6.486, 0.764], [2.162, 2.162, 0.764], [6.486, 6.486, 0.764], [6.486, 2.162, 0.764], [2.162, 8.647, 2.293], [2.162, 4.324, 2.293], [6.486, 8.647, 2.293], [6.486, 4.324, 2.293], [4.324, 4.324, 3.822], [4.324, 0.0, 3.822], [8.647, 4.324, 3.822], [8.647, 0.0, 3.822], [4.324, 6.486, 5.35], [4.324, 2.162, 5.35], [8.647, 6.486, 5.35], [8.647, 2.162, 5.35], [6.476, 2.16, 6.847], [6.48, 6.486, 6.894], [2.17, 2.158, 6.847], [2.168, 6.484, 6.894], [6.419, 4.289, 8.419], [2.217, 4.287, 8.42], [2.22, 0.03, 8.422], [6.422, 0.032, 8.423], [-0.001, 0.476, 9.779], [8.641, 3.854, 9.779], [4.318, 0.492, 10.149], [4.316, 3.842, 10.15], [8.639, 2.165, 11.706], [2.897, 2.164, 11.766], [5.728, 2.165, 11.77], [2.87, 7.897, 11.958], [5.759, 5.082, 11.959], [2.871, 5.082, 11.958], [5.758, 7.895, 11.958], [8.639, 5.103, 11.982], [8.638, 7.874, 11.983], [7.189, 3.567, 13.991], [1.439, 3.568, 13.992], [7.188, 0.757, 13.992], [1.438, 0.757, 13.996], [4.312, 0.732, 14.085], [4.313, 3.594, 14.085], [1.445, 6.488, 14.092], [7.181, 6.487, 14.092], [4.312, 6.489, 14.112], [5.756, 7.933, 16.197], [5.756, 5.044, 16.191], [5.757, 2.16, 16.162], [2.866, 7.934, 16.2], [2.866, 5.044, 16.194], [2.864, 2.162, 16.166], [8.636, 7.938, 16.159], [8.637, 5.036, 16.151], [8.636, 2.16, 16.121], [4.306, 6.491, 18.336], [4.305, 3.604, 18.301], [4.308, 0.722, 18.316], [1.43, 6.489, 18.308], [1.43, 3.602, 18.279], [1.428, 0.723, 18.29], [7.193, 6.491, 18.298], [7.196, 3.598, 18.259], [7.194, 0.719, 18.285], [2.866, 5.055, 20.458], [2.867, 2.159, 20.423], [2.869, 7.932, 20.459], [8.637, 5.045, 20.389], [8.638, 2.157, 20.383], [8.641, 7.924, 20.422], [5.747, 5.046, 20.408], [5.748, 2.156, 20.401], [5.738, 7.926, 20.459]]}, "structure_relaxed_in_r2scan": {"lattice_angstrom": [[8.647, 0.0, 0.0], [0.0, 8.647, 0.0], [2.889, 1.449, 38.083]], "species": ["Au", "Au", "Au", "Au", "Au", "Au", "Au", "Au", "Au", "Au", "Au", "Au", "Au", "Au", "Au", "Au", "Au", "Au", "Zn", "Au", "Au", "Zn", "Zn", "Te", "Te", "Te", "Te", "Zn", "Zn", "Zn", "Zn", "Te", "Te", "Te", "Te", "Zn", "Zn", "Zn", "Zn", "Te", "Te", "Te", "Te", "Zn", "Zn", "Zn", "Zn", "Te", "Te", "Te", "Te", "Zn", "Zn", "Zn", "Zn", "Te", "Te", "Te", "Te", "Zn", "Zn", "Zn", "Zn", "Te", "Te", "Te", "Te", "Zn", "Zn", "Zn", "Zn", "Te", "Te", "Te", "Te", "Zn", "Zn", "Zn", "Zn", "Au", "Au", "Au", "Au", "Au", "Au", "Au", "Au", "Au", "Au", "Au", "Au", "Au", "Au", "Au", "Au", "Au", "Au", "Au", "Au", "Au", "Au", "Au", "Au", "Au", "Au", "Au", "Au", "Au", "Au", "Au", "Au", "Au", "Au", "Au", "Au", "Au", "Au", "Au", "Au", "Au", "Au", "Au", "Au", "Au"], "cartesian_positions_angstrom": [[4.318, 2.149, -15.682], [4.312, 7.93, -15.692], [4.309, 5.021, -15.697], [1.415, 2.15, -15.667], [7.193, 2.157, -15.665], [7.207, 7.921, -15.618], [7.211, 5.047, -15.626], [1.387, 7.93, -15.577], [1.392, 5.042, -15.597], [5.736, 0.743, -13.598], [5.703, 3.59, -13.587], [5.757, 6.422, -13.632], [2.885, 6.418, -13.632], [2.87, 0.765, -13.56], [2.885, 3.577, -13.555], [8.633, 3.639, -13.502], [8.648, 0.704, -13.479], [8.648, 6.491, -13.262], [1.446, 2.213, -11.764], [4.322, 7.744, -11.681], [7.241, 2.182, -11.608], [6.929, 6.491, -11.369], [1.725, 6.5, -11.367], [2.124, 4.265, -10.011], [2.1, 0.131, -9.988], [6.525, 4.296, -9.984], [6.549, 0.076, -9.953], [4.32, 4.316, -8.496], [4.317, 0.026, -8.436], [0.002, 4.299, -8.433], [0.006, 8.63, -8.307], [4.32, 6.484, -6.932], [4.323, 2.184, -6.895], [0.006, 6.447, -6.871], [0.001, 2.172, -6.855], [6.486, 2.162, -5.35], [6.486, 6.486, -5.35], [2.162, 2.162, -5.35], [2.162, 6.486, -5.35], [6.486, 4.324, -3.822], [6.486, 8.647, -3.822], [2.162, 4.324, -3.822], [2.162, 8.647, -3.822], [0.0, 0.0, -2.293], [0.0, 4.324, -2.293], [4.324, 0.0, -2.293], [4.324, 4.324, -2.293], [0.0, 2.162, -0.764], [0.0, 6.486, -0.764], [4.324, 2.162, -0.764], [4.324, 6.486, -0.764], [2.162, 6.486, 0.764], [2.162, 2.162, 0.764], [6.486, 6.486, 0.764], [6.486, 2.162, 0.764], [2.162, 8.647, 2.293], [2.162, 4.324, 2.293], [6.486, 8.647, 2.293], [6.486, 4.324, 2.293], [4.324, 4.324, 3.822], [4.324, 0.0, 3.822], [8.647, 4.324, 3.822], [8.647, 0.0, 3.822], [4.324, 6.486, 5.35], [4.324, 2.162, 5.35], [8.647, 6.486, 5.35], [8.647, 2.162, 5.35], [6.473, 2.162, 6.881], [6.478, 6.489, 6.91], [2.173, 2.162, 6.882], [2.169, 6.485, 6.912], [6.419, 4.306, 8.456], [2.217, 4.303, 8.464], [2.217, 0.023, 8.457], [6.419, 0.023, 8.453], [-0.008, 0.534, 9.823], [8.636, 3.78, 9.82], [4.315, 0.533, 10.165], [4.318, 3.785, 10.168], [8.639, 2.163, 11.76], [2.912, 2.168, 11.793], [5.728, 2.16, 11.776], [2.874, 7.893, 11.965], [5.77, 5.068, 11.969], [2.878, 5.07, 11.984], [5.763, 7.891, 11.965], [8.639, 5.084, 12.03], [8.629, 7.881, 12.025], [7.179, 3.559, 14.001], [1.444, 3.554, 13.997], [7.179, 0.762, 14.0], [1.448, 0.756, 13.986], [4.316, 0.728, 14.066], [4.315, 3.595, 14.072], [1.446, 6.496, 14.087], [7.185, 6.489, 14.096], [4.312, 6.495, 14.085], [5.756, 7.927, 16.168], [5.764, 5.048, 16.152], [5.749, 2.162, 16.141], [2.86, 7.929, 16.18], [2.861, 5.051, 16.162], [2.868, 2.159, 16.145], [8.638, 7.947, 16.141], [8.645, 5.027, 16.12], [8.642, 2.158, 16.107], [4.312, 6.468, 18.281], [4.306, 3.609, 18.256], [4.317, 0.728, 18.265], [1.43, 6.475, 18.263], [1.44, 3.609, 18.232], [1.436, 0.737, 18.242], [7.191, 6.487, 18.252], [7.186, 3.601, 18.211], [7.184, 0.728, 18.241], [2.872, 5.058, 20.38], [2.87, 2.155, 20.347], [2.876, 7.937, 20.366], [8.632, 5.042, 20.316], [8.64, 2.16, 20.312], [8.648, 7.928, 20.337], [5.752, 5.042, 20.336], [5.751, 2.164, 20.33], [5.729, 7.934, 20.379]]}}, {"contact_face": "(110)", "contact_strains_percent": [4.8, -1.1], "area_angstrom2": 74.8, "formula": "Au54Te32Zn34", "electron_barrier_eV": 1.18, "hole_barrier_eV": 0.78, "interface_energy_J_per_m2": 0.78, "k_mesh": [4, 2, 1], "largest_force_eV_per_angstrom": 0.048, "relaxation_settled": true, "thickest_mixed_layer_angstrom": 0.0, "contact_atoms": 54, "contact_atoms_over_3.6_angstrom_from_the_semiconductors": 36, "structure_from_the_learned_potential": {"lattice_angstrom": [[4.324, 4.324, 0.0], [-8.647, 8.647, 0.0], [-5.806, 1.48, 38.379]], "species": ["Au", "Au", "Au", "Au", "Au", "Au", "Au", "Au", "Au", "Au", "Au", "Au", "Au", "Au", "Au", "Au", "Au", "Au", "Zn", "Zn", "Zn", "Te", "Te", "Te", "Te", "Zn", "Zn", "Zn", "Zn", "Te", "Te", "Te", "Te", "Zn", "Zn", "Zn", "Zn", "Te", "Te", "Te", "Te", "Zn", "Zn", "Zn", "Zn", "Te", "Te", "Te", "Te", "Zn", "Zn", "Zn", "Zn", "Te", "Te", "Te", "Te", "Zn", "Zn", "Zn", "Zn", "Te", "Te", "Te", "Te", "Zn", "Zn", "Zn", "Zn", "Te", "Te", "Te", "Te", "Zn", "Zn", "Zn", "Zn", "Te", "Te", "Te", "Te", "Zn", "Zn", "Zn", "Au", "Au", "Au", "Au", "Au", "Au", "Au", "Au", "Au", "Au", "Au", "Au", "Au", "Au", "Au", "Au", "Au", "Au", "Au", "Au", "Au", "Au", "Au", "Au", "Au", "Au", "Au", "Au", "Au", "Au", "Au", "Au", "Au", "Au", "Au", "Au"], "cartesian_positions_angstrom": [[-3.891, 10.405, -15.663], [-0.377, 2.524, -15.623], [-6.083, 8.248, -15.633], [1.821, 4.682, -15.604], [-1.054, 7.583, -15.388], [-3.235, 5.381, -15.39], [2.181, 2.144, -14.288], [-4.291, 12.954, -14.18], [-0.726, 5.055, -13.987], [1.434, 7.19, -13.903], [-3.543, 7.895, -14.009], [-1.394, 10.079, -13.898], [-4.063, 10.477, -12.824], [-6.074, 8.358, -12.814], [1.818, 4.579, -12.797], [-0.226, 2.464, -12.798], [-3.212, 5.46, -12.511], [-1.05, 7.498, -12.501], [-6.458, 10.793, -11.63], [1.953, 6.683, -11.34], [-1.975, 10.62, -11.316], [-2.051, 8.446, -9.984], [-2.266, 4.515, -9.984], [2.139, 4.299, -9.898], [-6.454, 8.664, -9.889], [-0.078, 4.359, -8.444], [-4.238, 8.612, -8.439], [4.325, 4.328, -8.377], [-4.322, 4.327, -8.36], [-0.014, 2.189, -6.905], [0.003, 6.478, -6.868], [-4.326, 6.495, -6.864], [-4.309, 10.788, -6.906], [-2.162, 10.809, -5.35], [2.162, 2.162, -5.35], [2.162, 6.486, -5.35], [-2.162, 6.486, -5.35], [-6.486, 8.647, -3.822], [2.162, 4.324, -3.822], [-2.162, 4.324, -3.822], [-2.162, 8.647, -3.822], [0.0, 8.647, -2.293], [-4.324, 8.647, -2.293], [4.324, 4.324, -2.293], [0.0, 4.324, -2.293], [-4.324, 6.486, -0.764], [-4.324, 10.809, -0.764], [0.0, 2.162, -0.764], [0.0, 6.486, -0.764], [2.162, 6.486, 0.764], [-2.162, 6.486, 0.764], [-2.162, 10.809, 0.764], [2.162, 2.162, 0.764], [-2.162, 4.324, 2.293], [-2.162, 8.647, 2.293], [-6.486, 8.647, 2.293], [2.162, 4.324, 2.293], [4.324, 4.324, 3.822], [0.0, 4.324, 3.822], [0.0, 8.647, 3.822], [-4.324, 8.647, 3.822], [0.0, 2.162, 5.35], [0.0, 6.486, 5.35], [-4.324, 6.486, 5.35], [-4.324, 10.809, 5.35], [-2.162, 10.806, 6.892], [2.166, 2.162, 6.864], [2.162, 6.483, 6.864], [-2.166, 6.484, 6.864], [2.168, 4.32, 8.387], [-2.17, 4.322, 8.384], [-6.515, 8.667, 8.428], [-2.14, 8.621, 8.432], [-0.003, 4.326, 9.88], [-4.33, 8.65, 9.897], [0.038, 8.548, 9.96], [-0.039, 0.079, 9.965], [-4.303, 10.832, 11.419], [-4.362, 6.452, 11.4], [0.196, 6.369, 11.517], [-0.187, 2.268, 11.503], [1.97, 2.362, 12.863], [-6.483, 6.49, 13.156], [-2.009, 6.358, 12.801], [1.161, 5.375, 14.03], [-1.111, 3.182, 14.043], [-4.048, 6.091, 14.328], [-1.836, 8.408, 14.336], [-6.791, 8.886, 14.342], [-4.585, 11.167, 14.332], [-0.729, 0.724, 15.55], [0.759, 7.875, 15.501], [-4.316, 8.639, 15.711], [1.46, 2.895, 15.438], [-1.43, 5.718, 15.371], [-6.481, 6.488, 15.819], [-1.047, 3.243, 16.908], [1.067, 5.384, 16.916], [-3.941, 6.115, 17.13], [-4.703, 11.184, 17.156], [-6.87, 9.056, 17.188], [-1.779, 8.247, 17.155], [-0.742, 0.74, 18.495], [-6.503, 6.511, 18.623], [-3.572, 3.574, 18.425], [1.425, 2.916, 18.462], [-4.343, 8.67, 18.601], [-1.41, 5.727, 18.403], [-4.715, 11.199, 20.033], [-1.814, 8.292, 19.954], [1.088, 5.392, 19.871], [-6.865, 9.046, 20.056], [-3.964, 6.142, 19.951], [-1.064, 3.242, 19.846], [-4.376, 8.701, 21.496], [-1.438, 5.764, 21.304], [1.458, 2.887, 21.444], [-6.528, 6.537, 21.474], [-3.598, 3.605, 21.283], [-0.718, 0.722, 21.413]]}, "structure_relaxed_in_r2scan": {"lattice_angstrom": [[4.324, 4.324, 0.0], [-8.647, 8.647, 0.0], [-5.814, 1.486, 38.34]], "species": ["Au", "Au", "Au", "Au", "Au", "Au", "Au", "Au", "Au", "Au", "Au", "Au", "Au", "Au", "Au", "Au", "Au", "Au", "Zn", "Zn", "Zn", "Te", "Te", "Te", "Te", "Zn", "Zn", "Zn", "Zn", "Te", "Te", "Te", "Te", "Zn", "Zn", "Zn", "Zn", "Te", "Te", "Te", "Te", "Zn", "Zn", "Zn", "Zn", "Te", "Te", "Te", "Te", "Zn", "Zn", "Zn", "Zn", "Te", "Te", "Te", "Te", "Zn", "Zn", "Zn", "Zn", "Te", "Te", "Te", "Te", "Zn", "Zn", "Zn", "Zn", "Te", "Te", "Te", "Te", "Zn", "Zn", "Zn", "Zn", "Te", "Te", "Te", "Te", "Zn", "Zn", "Zn", "Au", "Au", "Au", "Au", "Au", "Au", "Au", "Au", "Au", "Au", "Au", "Au", "Au", "Au", "Au", "Au", "Au", "Au", "Au", "Au", "Au", "Au", "Au", "Au", "Au", "Au", "Au", "Au", "Au", "Au", "Au", "Au", "Au", "Au", "Au", "Au"], "cartesian_positions_angstrom": [[-3.898, 10.406, -15.683], [-0.393, 2.537, -15.616], [-6.089, 8.238, -15.659], [1.819, 4.68, -15.618], [-1.069, 7.604, -15.371], [-3.226, 5.361, -15.379], [2.168, 2.13, -14.311], [-4.295, 12.972, -14.2], [-0.721, 5.067, -13.961], [1.429, 7.188, -13.871], [-3.549, 7.898, -13.992], [-1.405, 10.068, -13.861], [-4.086, 10.479, -12.842], [-6.095, 8.358, -12.833], [1.842, 4.554, -12.815], [-0.217, 2.487, -12.794], [-3.216, 5.467, -12.53], [-1.038, 7.49, -12.495], [-6.454, 10.793, -11.61], [1.981, 6.625, -11.318], [-2.082, 10.67, -11.276], [-2.041, 8.458, -9.999], [-2.273, 4.503, -10.016], [2.149, 4.291, -9.872], [-6.441, 8.685, -9.862], [-0.092, 4.355, -8.461], [-4.211, 8.622, -8.443], [4.334, 4.331, -8.363], [-4.319, 4.327, -8.373], [-0.016, 2.196, -6.891], [0.0, 6.477, -6.869], [-4.32, 6.494, -6.865], [-4.305, 10.787, -6.887], [-2.162, 10.809, -5.35], [2.162, 2.162, -5.35], [2.162, 6.486, -5.35], [-2.162, 6.486, -5.35], [-6.486, 8.647, -3.822], [2.162, 4.324, -3.822], [-2.162, 4.324, -3.822], [-2.162, 8.647, -3.822], [0.0, 8.647, -2.293], [-4.324, 8.647, -2.293], [4.324, 4.324, -2.293], [0.0, 4.324, -2.293], [-4.324, 6.486, -0.764], [-4.324, 10.809, -0.764], [0.0, 2.162, -0.764], [0.0, 6.486, -0.764], [2.162, 6.486, 0.764], [-2.162, 6.486, 0.764], [-2.162, 10.809, 0.764], [2.162, 2.162, 0.764], [-2.162, 4.324, 2.293], [-2.162, 8.647, 2.293], [-6.486, 8.647, 2.293], [2.162, 4.324, 2.293], [4.324, 4.324, 3.822], [0.0, 4.324, 3.822], [0.0, 8.647, 3.822], [-4.324, 8.647, 3.822], [0.0, 2.162, 5.35], [0.0, 6.486, 5.35], [-4.324, 6.486, 5.35], [-4.324, 10.809, 5.35], [-2.161, 10.81, 6.896], [2.166, 2.171, 6.87], [2.162, 6.488, 6.874], [-2.167, 6.483, 6.872], [2.169, 4.329, 8.394], [-2.17, 4.324, 8.397], [-6.511, 8.674, 8.416], [-2.129, 8.627, 8.423], [0.001, 4.328, 9.903], [-4.322, 8.657, 9.892], [0.034, 8.541, 9.988], [-0.028, 0.106, 9.975], [-4.283, 10.849, 11.397], [-4.364, 6.465, 11.391], [0.18, 6.367, 11.554], [-0.182, 2.277, 11.528], [2.024, 2.237, 12.818], [-6.486, 6.497, 13.146], [-2.04, 6.348, 12.824], [1.152, 5.383, 14.06], [-1.136, 3.216, 14.041], [-4.076, 6.134, 14.355], [-1.818, 8.415, 14.345], [-6.798, 8.864, 14.373], [-4.593, 11.161, 14.361], [-0.736, 0.731, 15.538], [0.762, 7.89, 15.492], [-4.308, 8.645, 15.742], [1.443, 2.888, 15.409], [-1.444, 5.718, 15.371], [-6.5, 6.474, 15.852], [-1.031, 3.229, 16.905], [1.043, 5.394, 16.914], [-3.947, 6.114, 17.16], [-4.716, 11.18, 17.193], [-6.872, 9.05, 17.218], [-1.768, 8.23, 17.16], [-0.749, 0.744, 18.481], [-6.516, 6.501, 18.635], [-3.566, 3.568, 18.415], [1.426, 2.902, 18.464], [-4.342, 8.68, 18.603], [-1.419, 5.724, 18.406], [-4.726, 11.204, 20.047], [-1.823, 8.292, 19.942], [1.086, 5.386, 19.832], [-6.873, 9.049, 20.064], [-3.968, 6.145, 19.941], [-1.068, 3.241, 19.815], [-4.388, 8.698, 21.469], [-1.432, 5.773, 21.278], [1.438, 2.896, 21.418], [-6.541, 6.55, 21.465], [-3.615, 3.598, 21.246], [-0.722, 0.721, 21.399]]}}], "notes_on_the_results": {"notes": ["in cell 2 the two interfaces together are rich in the semiconductor's anions, as the search could choose among a face's endings and add atoms; a real contact with fewer to draw on could have another barrier", "the search could add or remove atoms at the chemical potentials given, as if from a reservoir, and the interface energy includes what that gained; had the two crystals been their only source, with pure elements left over, the same cells would give 0.81 J/m², or less if those elements reacted in turn", "the calculated gap is 0.2 to 0.4 eV narrower than the measured one"]}, "run_times": ["structure search with the learned potential PET-MAD, 5 runs (54 to 124 atoms): 201 to 699 s each on 16 vCPUs (AMD EPYC, Intel Xeon).", "r²SCAN relaxation in our DFT code, 4 runs (54 to 124 atoms): 38 to 175 s each on 16 vCPUs (AMD EPYC).", "r²SCAN single point in our DFT code (116 atoms): 1,569 s on 16 vCPUs (AMD EPYC).", "r²SCAN single point in our DFT code, 3 runs (54 to 124 atoms): 82 to 301 s each on 16 vCPUs (AMD EPYC)."]}